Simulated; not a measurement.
{"formula": "Mg0.633Pt0.367S", "space_group": "Fm-3m", "property": "random alloy", "of": {"alloy": "Mg1-xPtxS", "x": 0.367}, "method": {"name": "r²SCAN on a special quasirandom cell of 60 atoms, at 0 K and without the entropy of mixing; the gap is HSE06's without spin–orbit coupling, from that cell's highest filled level to its lowest empty one", "program": "The DFT code, and icet 4.0 for the arrangement", "known_error": "In our tests on nine compounds of Pd, Pt or Ir without moments, none an oxide, fluoride or chloride, HSE06 missed the measured gap by 0.3 eV on average, either way."}, "notes": ["The gap is that of one small arrangement, whose outermost levels may lie on a few atoms, so it can differ in a larger cell.", "Spin–orbit coupling is left out, which may narrow the gap.", "The distances are means over each shared site's 6 nearest atoms in the structure that is given, and leave out any bond that the cell has formed since.", "The formation energy is relative to hcp Mg, fcc Pt and orthorhombic S₈."], "caution": "Some of these results are doubtful; see the notes after them.", "values": {"band_gap_eV": 1.97, "mixing_energy_meV_per_atom": 43.7, "interaction_parameter_eV_per_shared_site": 0.377, "formation_energy_eV_per_atom": -1.032, "net_spin_moment_μB_per_atom": 0.0, "density_g_per_cm3": 5.01, "volume_Å3_per_atom": 19.7, "volume_above_vegards_law_percent": 16.9, "mean_lengths_of_the_given_structures_bonds_Å": {"Mg–S": 2.9, "Pt–S": 2.71}}, "structure": {"cell": {"a": 5.411}, "sites": [[{"Mg": 0.633, "Pt": 0.367}, "4a", 0, 0, 0], ["S", "4b", 0.5, 0.5, 0.5]], "relaxed_in": "r²SCAN", "starting_structure": "one between the relaxed MgS and PtS, both begun in the structure of MgS, which is a measured one from the Crystallography Open Database"}, "ground_state": {"method": "r²SCAN", "program": "dft", "energy_above_hull_meV_per_atom": 230}, "notes_on_the_results": {"notes": ["The cell didn't keep the structure that is given, since its atoms moved up to 2.1 Å from their sites and it was strained by 6%, so its values are those of a distorted form.", "By a learned potential, PtS would distort in this structure and gain 220 meV per atom. Its energy and volume leave that out, while the alloy's cell was free to distort, so the mixing energy may be too low, and the departure from Vegard's law may be the distortion's.", "Among measured and predicted phases the hull is of MgS (Fm-3m) and PtS (P4_2/mmc), and lies 186 meV per atom below the end members in this structure, from which the mixing energy is taken.", "Neither end member was found to have moments, and the cell was started with parallel spins on Pt. Another cell, which was started without spin, gave a mixing energy of 73.9 meV per atom, at x = 0.367. No other start was tried, so a lower state may exist.", "The cell ended with next to no moment.", "The structure is the supercell's average, in MgS's symmetry, and the atoms lie up to 2.09 Å from its sites. A learned potential took the relaxation's first steps, and DFT finished it."]}, "run_times": {"this_property": ["r²SCAN single point, 2 runs (2 atoms): 4 s (6×6×6 k-mesh, spin-polarised) and 5 s (1,024 k-points) on 4 vCPUs (Intel Xeon).", "r²SCAN relaxation (2 atoms, 6×6×6 k-mesh, 4 steps): 3 s on 4 vCPUs (Intel Xeon).", "r²SCAN single point with band energies, 3 runs (2 atoms, 6×6×6 k-mesh): from 3 s (bands at 18 k-points) to 4 s (bands at 68 k-points) on 4 vCPUs (Intel Xeon), summing to 10 s.", "The learned potential PET-MAD, first guess at the structure, which DFT may not use (2 atoms): 9 s on 4 vCPUs (AMD EPYC).", "r²SCAN single point, 6 runs (2 atoms): from 4 s (12×12×12 k-mesh, light settings) to 11 s (2,880 k-points) on 4 vCPUs (AMD EPYC), summing to 41 s.", "r²SCAN single point, 2 runs (60 atoms, 96 k-points): 2.0 to 2.2 min each on 16 vCPUs (AMD EPYC).", "r²SCAN relaxation, 2 runs (2 atoms): 7 s (14×14×14 k-mesh, 5 steps) and 10 s (19×19×19 k-mesh, 4 steps) on 4 vCPUs (AMD EPYC).", "r²SCAN relaxation, 3 runs (60 atoms, 48 k-points): from 3.6 min (7 steps) to 6.7 min (spin-polarised, 8 steps) on 16 vCPUs (AMD EPYC), summing to 16 min.", "r²SCAN single point with band energies (2 atoms, 11×11×11 k-mesh, bands at 232 k-points): 6 s on 4 vCPUs (AMD EPYC).", "r²SCAN single point with band energies, 2 runs (60 atoms, 12 k-points): 75 s (bands at 36 k-points) and 99 s (bands at 53 k-points) on 16 vCPUs (AMD EPYC).", "The learned potential PET-OMat, relaxations of the shaken end members, with the choice of their supercell (60 atoms): 69 s on 4 vCPUs (AMD EPYC).", "icet and the learned potential PET-OMat, search for a special quasirandom structure, and its relaxation to start DFT from (60 atoms): 80 s on 4 vCPUs (AMD EPYC).", "r²SCAN relaxation, unconverged, 4 runs (60 atoms, 48 k-points, spin-polarised, 6 steps): 7.0 to 13 min each on 16 vCPUs (AMD EPYC), summing to 39 min.", "HSE06 single point with band energies (60 atoms, 8 k-points, bands at 2 k-points): 4.3 min on 32 vCPUs (Intel Xeon).", "Together these used 19 vCPU-hours.", "Its runs, timed or not, include those on its pure end members."]}}